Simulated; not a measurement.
{"series": "Ions by the loss of Me from MCpMe, in the gas", "what_changes": "the central atom, M", "about": "These values are gathered from the members' own records, and the series may have further members that aren't given here. A pair of members is compared in the methods that have both. The methods disagree on it if two put it in opposite orders, each by more than any stated margin, and it's otherwise too close to tell if one is within that margin. Signs are counted likewise. A percentage is null where the mean size is within the margin. Agreement between methods doesn't show that they're right.", "quantities": [{"quantity": "the threshold at 0 K of dissociative attachment, with the electron on what is lost, in eV", "methods_and_checks": ["A threshold is the least energy that an electron has to bring for the parts at rest, with no barrier or resonance calculated, and a negative one means that the step gives out energy. Single points in PySCF, in a triple-zeta basis with diffuse functions (quadruple zeta for CCSD(T)), on ωB97X-D3(BJ) structures, with a shared spin–orbit shift and, unless the value is vertical, zero-point energy. A member may never have been made. Each ion has the lowest form that any start reached. Other isomers weren't searched for, and may lie lower. Thresholds of attachment aren't checked against measurements."], "members": [{"member": "e⁻ + TiCpMe → TiCp + CH3⁻", "note": "The doublet of TiCp lies too close to its quartet to be sure of its spin.", "ωB97M-V": 3.0, "PBE0-D3(BJ)": 2.98, "r²SCAN-D4": 2.94, "B2GP-PLYP-D3(BJ)": 3.0, "CCSD(T)": 3.0}, {"member": "e⁻ + ZrCpMe → ZrCp + CH3⁻", "note": "The doublet of ZrCp lies too close to its quartet to be sure of its spin.", "ωB97M-V": 3.05, "PBE0-D3(BJ)": 2.99, "r²SCAN-D4": 2.96, "B2GP-PLYP-D3(BJ)": 3.2, "CCSD(T)": 3.1}, {"member": "e⁻ + HfCpMe → HfCp + CH3⁻", "note": "In ωB97M-V, HfCpMe is a mixture of spins (⟨S²⟩ is 0.41, against 0.00 for a pure singlet), and no energy is corrected for that. In the reference determinant of CCSD(T), HfCp is a mixture of spins (⟨S²⟩ is 0.97, against 0.75 for a pure doublet), which makes CCSD(T) and B2GP-PLYP-D3(BJ) less sure.", "ωB97M-V": 3.08, "PBE0-D3(BJ)": 3.14, "r²SCAN-D4": 3.13, "B2GP-PLYP-D3(BJ)": 3.13, "CCSD(T)": 2.89}, {"member": "e⁻ + MoCpMe → MoCp + CH3⁻", "ωB97M-V": 2.98, "PBE0-D3(BJ)": 3.06, "r²SCAN-D4": 2.95, "B2GP-PLYP-D3(BJ)": 3.21, "CCSD(T)": 3.1}, {"member": "e⁻ + RuCpMe → RuCp + CH3⁻", "ωB97M-V": 2.83, "PBE0-D3(BJ)": 2.95, "r²SCAN-D4": 3.03, "B2GP-PLYP-D3(BJ)": 3.01, "CCSD(T)": 3.01}, {"member": "e⁻ + ZnCpMe → ZnCp + CH3⁻", "ωB97M-V": 3.04, "PBE0-D3(BJ)": 3.04, "r²SCAN-D4": 2.98, "B2GP-PLYP-D3(BJ)": 3.02, "CCSD(T)": 3.06}, {"member": "e⁻ + GaCpMe → GaCp + CH3⁻", "ωB97M-V": 0.18, "PBE0-D3(BJ)": 0.39, "r²SCAN-D4": 0.4, "B2GP-PLYP-D3(BJ)": 0.27, "CCSD(T)": 0.19}, {"member": "e⁻ + InCpMe → InCp + CH3⁻", "ωB97M-V": 0.15, "PBE0-D3(BJ)": 0.3, "r²SCAN-D4": 0.31, "B2GP-PLYP-D3(BJ)": 0.13, "CCSD(T)": 0.09}, {"member": "e⁻ + SiCpMe → SiCp + CH3⁻", "ωB97M-V": 2.96, "PBE0-D3(BJ)": 2.92, "r²SCAN-D4": 2.82, "B2GP-PLYP-D3(BJ)": 2.95, "CCSD(T)": 2.9}], "agreement": {"margin": 0.05, "all methods": {"on_each_member's_sign": {"agree": 9, "disagree": 0}, "on_each_pair's_order": {"agree": 16, "disagree": 11, "too_close_to_tell": 9}}, "PBE0-D3(BJ) against ωB97M-V": {"on_each_member's_sign": {"agree": 9, "disagree": 0}, "on_each_pair's_order": {"agree": 22, "disagree": 1, "too_close_to_tell": 13}, "mean_difference": 0.0556, "mean_absolute_difference_as_percent_of_the_mean_size": 3.5, "mean_absolute_difference_in_changes_between_members_as_percent_of_their_mean_size": 9.7}, "r²SCAN-D4 against ωB97M-V": {"on_each_member's_sign": {"agree": 9, "disagree": 0}, "on_each_pair's_order": {"agree": 20, "disagree": 4, "too_close_to_tell": 12}, "mean_difference": 0.0278, "mean_absolute_difference_as_percent_of_the_mean_size": 4.7, "mean_absolute_difference_in_changes_between_members_as_percent_of_their_mean_size": 13.8}, "B2GP-PLYP-D3(BJ) against ωB97M-V": {"on_each_member's_sign": {"agree": 9, "disagree": 0}, "on_each_pair's_order": {"agree": 21, "disagree": 3, "too_close_to_tell": 12}, "mean_difference": 0.0722, "mean_absolute_difference_as_percent_of_the_mean_size": 3.5, "mean_absolute_difference_in_changes_between_members_as_percent_of_their_mean_size": 9.7}, "CCSD(T) against ωB97M-V": {"on_each_member's_sign": {"agree": 9, "disagree": 0}, "on_each_pair's_order": {"agree": 18, "disagree": 4, "too_close_to_tell": 14}, "mean_difference": 0.00778, "mean_absolute_difference_as_percent_of_the_mean_size": 3.2, "mean_absolute_difference_in_changes_between_members_as_percent_of_their_mean_size": 10.9}}}, {"quantity": "the threshold at 0 K of dissociative ionisation, in eV", "methods_and_checks": ["A threshold is the least energy that an electron has to bring for the parts at rest, with no barrier or resonance calculated, and a negative one means that the step gives out energy. Single points in PySCF, in a triple-zeta basis with diffuse functions (quadruple zeta for CCSD(T)), on ωB97X-D3(BJ) structures, with a shared spin–orbit shift and, unless the value is vertical, zero-point energy. A member may never have been made. Each ion has the lowest form that any start reached. Other isomers weren't searched for, and may lie lower. The check that follows covers only the members that are marked as within it. On 16 measured thresholds of dissociative ionisation (of halomethanes, three hydrides and three carbonyls), ωB97M-V is off by a mean of 0.25 eV (2.1%), which passes the limit of 3% that was set beforehand, as do its trends."], "members": [{"member": "e⁻ + TiCpMe → TiCp⁺ + CH3 + 2 e⁻", "ωB97M-V": 8.46, "PBE0-D3(BJ)": 8.41, "r²SCAN-D4": 8.34, "B2GP-PLYP-D3(BJ)": 8.47, "CCSD(T)": 8.63}, {"member": "e⁻ + ZrCpMe → ZrCp⁺ + CH3 + 2 e⁻", "ωB97M-V": 8.45, "PBE0-D3(BJ)": 8.4, "r²SCAN-D4": 8.33, "B2GP-PLYP-D3(BJ)": 8.48, "CCSD(T)": 8.59}, {"member": "e⁻ + HfCpMe → HfCp⁺ + CH3 + 2 e⁻", "note": "The methods disagree on the spin of HfCp⁺: the triplet is lower in PBE0-D3(BJ) and r²SCAN-D4, by up to 0.08 eV. The relaxed HfCp⁺ is taken as the singlet in every method. In ωB97M-V, HfCpMe is a mixture of spins (⟨S²⟩ is 0.41, against 0.00 for a pure singlet), and no energy is corrected for that. Its own record has more doubts.", "ωB97M-V": 9.11, "PBE0-D3(BJ)": 8.97, "r²SCAN-D4": 8.9, "B2GP-PLYP-D3(BJ)": 9.02, "CCSD(T)": 9.11}, {"member": "e⁻ + MoCpMe → MoCp⁺ + CH3 + 2 e⁻", "ωB97M-V": 8.78, "PBE0-D3(BJ)": 8.77, "r²SCAN-D4": 8.75, "B2GP-PLYP-D3(BJ)": 8.79, "CCSD(T)": 8.92}, {"member": "e⁻ + RuCpMe → RuCp⁺ + CH3 + 2 e⁻", "ωB97M-V": 8.62, "PBE0-D3(BJ)": 8.61, "r²SCAN-D4": 8.64, "B2GP-PLYP-D3(BJ)": 8.56, "CCSD(T)": 8.72}, {"member": "e⁻ + ZnCpMe → ZnCp⁺ + CH3 + 2 e⁻", "ωB97M-V": 10.56, "PBE0-D3(BJ)": 10.52, "r²SCAN-D4": 10.59, "B2GP-PLYP-D3(BJ)": 10.51, "CCSD(T)": 10.6}, {"member": "e⁻ + GaCpMe → GaCp⁺ + CH3 + 2 e⁻", "ωB97M-V": 8.39, "PBE0-D3(BJ)": 8.44, "r²SCAN-D4": 8.49, "B2GP-PLYP-D3(BJ)": 8.39, "CCSD(T)": 8.5}, {"member": "e⁻ + InCpMe → InCp⁺ + CH3 + 2 e⁻", "ωB97M-V": 8.02, "PBE0-D3(BJ)": 7.96, "r²SCAN-D4": 8.0, "B2GP-PLYP-D3(BJ)": 7.88, "CCSD(T)": 8.03}, {"member": "e⁻ + SiCpMe → SiCp⁺ (rearranged) + CH3 + 2 e⁻", "note": "SiCp⁺ has 2 new Si–C contacts at a bonding distance (2.14 Å). So this value isn't comparable with an intact ion's.", "ωB97M-V": 7.79, "PBE0-D3(BJ)": 7.86, "r²SCAN-D4": 7.79, "B2GP-PLYP-D3(BJ)": 7.84, "CCSD(T)": 7.9}], "agreement": {"margin": 0.05, "all methods": {"on_each_member's_sign": {"agree": 9, "disagree": 0}, "on_each_pair's_order": {"agree": 32, "disagree": 2, "too_close_to_tell": 2}}, "PBE0-D3(BJ) against ωB97M-V": {"on_each_member's_sign": {"agree": 9, "disagree": 0}, "on_each_pair's_order": {"agree": 33, "disagree": 0, "too_close_to_tell": 3}, "mean_difference": -0.0267, "mean_absolute_difference_as_percent_of_the_mean_size": 0.6, "mean_absolute_difference_in_changes_between_members_as_percent_of_their_mean_size": 8.4}, "r²SCAN-D4 against ωB97M-V": {"on_each_member's_sign": {"agree": 9, "disagree": 0}, "on_each_pair's_order": {"agree": 33, "disagree": 2, "too_close_to_tell": 1}, "mean_difference": -0.0389, "mean_absolute_difference_as_percent_of_the_mean_size": 0.8, "mean_absolute_difference_in_changes_between_members_as_percent_of_their_mean_size": 13.1}, "B2GP-PLYP-D3(BJ) against ωB97M-V": {"on_each_member's_sign": {"agree": 9, "disagree": 0}, "on_each_pair's_order": {"agree": 34, "disagree": 0, "too_close_to_tell": 2}, "mean_difference": -0.0267, "mean_absolute_difference_as_percent_of_the_mean_size": 0.6, "mean_absolute_difference_in_changes_between_members_as_percent_of_their_mean_size": 8.6}, "CCSD(T) against ωB97M-V": {"on_each_member's_sign": {"agree": 9, "disagree": 0}, "on_each_pair's_order": {"agree": 35, "disagree": 0, "too_close_to_tell": 1}, "mean_difference": 0.0911, "mean_absolute_difference_as_percent_of_the_mean_size": 1.0, "mean_absolute_difference_in_changes_between_members_as_percent_of_their_mean_size": 8.4}}}, {"quantity": "the threshold at 0 K of dissociative attachment, with the electron on what remains, in eV", "methods_and_checks": ["A threshold is the least energy that an electron has to bring for the parts at rest, with no barrier or resonance calculated, and a negative one means that the step gives out energy. Single points in PySCF, in a triple-zeta basis with diffuse functions (quadruple zeta for CCSD(T)), on ωB97X-D3(BJ) structures, with a shared spin–orbit shift and, unless the value is vertical, zero-point energy. A member may never have been made. Each ion has the lowest form that any start reached. Other isomers weren't searched for, and may lie lower. Thresholds of attachment aren't checked against measurements."], "members": [{"note": "The methods disagree on the spin of TiCp⁻: the quintet is lower in PBE0-D3(BJ) and r²SCAN-D4, by up to 0.15 eV. The relaxed TiCp⁻ is taken as the triplet in every method. In r²SCAN-D4, TiCp⁻ slid away from the electronic state that it started in.", "ωB97M-V": 2.51, "PBE0-D3(BJ)": 2.57, "r²SCAN-D4": 2.42, "B2GP-PLYP-D3(BJ)": 2.51, "CCSD(T)": 2.46}, {"note": "In ωB97M-V, ZrCp⁻ is a mixture of spins (⟨S²⟩ is 2.20, against 2.00 for a pure triplet), and no energy is corrected for that.", "ωB97M-V": 2.46, "PBE0-D3(BJ)": 2.31, "r²SCAN-D4": 2.18, "B2GP-PLYP-D3(BJ)": 2.48, "CCSD(T)": 2.27}, {"note": "ωB97M-V is 0.35 eV from CCSD(T) for this value, so the main value is unsure. In ωB97M-V, HfCpMe is a mixture of spins (⟨S²⟩ is 0.41, against 0.00 for a pure singlet), and no energy is corrected for that. Its own record has more doubts.", "ωB97M-V": 2.91, "PBE0-D3(BJ)": 2.58, "r²SCAN-D4": 2.46, "B2GP-PLYP-D3(BJ)": 2.79, "CCSD(T)": 2.55}, {"ωB97M-V": 2.09, "PBE0-D3(BJ)": 2.02, "r²SCAN-D4": 1.76, "B2GP-PLYP-D3(BJ)": 2.21, "CCSD(T)": 2.03}, {"note": "The methods disagree on the spin of RuCp⁻: in CCSD(T) the triplet, at the neutral's structure, is 0.06 eV below the relaxed quintet that is given, in electronic energy. The methods disagree on the spin of RuCp⁻: the triplet is lower in B2GP-PLYP-D3(BJ), by up to 0.09 eV. The relaxed RuCp⁻ is taken as the quintet in every method.", "ωB97M-V": 2.4, "PBE0-D3(BJ)": 2.32, "r²SCAN-D4": 2.21, "B2GP-PLYP-D3(BJ)": 2.57, "CCSD(T)": 2.52}, {"ωB97M-V": 1.28, "PBE0-D3(BJ)": 1.19, "r²SCAN-D4": 1.13, "B2GP-PLYP-D3(BJ)": 1.1, "CCSD(T)": 1.4}, {"note": "InCp⁻ has 2 stretched or broken In–C bonds (3.07 Å). So this value isn't comparable with an intact ion's.", "ωB97M-V": 0.46, "PBE0-D3(BJ)": 0.34, "r²SCAN-D4": 0.29, "B2GP-PLYP-D3(BJ)": 0.28, "CCSD(T)": 0.38}, {"note": "The methods disagree on the spin of SiCp⁻: the triplet is lower in r²SCAN-D4, by up to 0.04 eV. The relaxed SiCp⁻ is taken as the singlet in every method.", "ωB97M-V": 2.35, "PBE0-D3(BJ)": 2.24, "r²SCAN-D4": 2.08, "B2GP-PLYP-D3(BJ)": 2.31, "CCSD(T)": 2.19}]}]}